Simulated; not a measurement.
{"material": "amorphous SiO₂/largely crystalline HfO₂ with an oxide layer of 75% Te and 25% Sr", "family": "dipole layers between amorphous silica and largely crystalline hafnia", "design": {"dopant": "Sr", "codopant": "Te", "share": 75}, "added_cations_1e14_per_cm2": {"Sr": 1.81, "Te": 5.44}, "method": "Learned potentials made this structure. NEP89 quenched the two films, and PET-MAD relaxed them, and then, with every mass set to 25 u, melted the middle of the stack at 5000 K, held it at 3200 K for 4.5 ps, cooled it to 1400 K in 9 ps and then to 100 K, and relaxed it. r²SCAN at 500 eV (PAW, Γ point, dipole correction) then relaxed it for up to 12 steps, towards 0.12 eV/Å. Atoms tagged 0 stayed where the potentials put them, and those tagged 2 moved as one body. The undoped stacks' and crystalline oxides' values were calculated beforehand in the DFT code, with the same PAW files. A threshold shift is the vacuum step of a blank, which is the same stack with a layer of HfO₂, less this stack's.", "check_against_measurements": "This method missed its check: for six elements, differences between mean shifts were 0.32 V off, where 0.25 was allowed and predicting no change gives 0.44. That supports a large change's direction, and not its size. The other quantities are unchecked. Measured with Sr alone, in other stacks: the most negative of five caps of unknown dose (Kirsch et al., Applied Physics Letters, 2008), whose shifts were 0.25 to 0.6 V in size (Sivasubramani et al., VLSI Symposium 2007). No measured shift was compared for Te.", "limits": "There is no silicon channel, gate metal or fixed charge, and the layer was put at the interface by hand. The potentials have no explicit long-range electrostatics. PET-MAD's energies favour large dipoles more than r²SCAN's do, so it probably exaggerates differences between layers. The slab's free faces can set its gap. The melt's height is fixed by an assumed volume for each oxide, which the added thickness mostly repeats.", "note": "This is one small glass. Its step scatters from glass to glass by 0.6 to 1.2 V, depending on the layer, so only the mean of many is a prediction. A state's shares are as the DFT code divides it among the atoms, and another division would give other shares.", "zero_of_the_shifts": "The blank only adds HfO₂ to HfO₂, which should shift nothing, yet its vacuum step lies 0.26 ± 0.05 V from that of the stack with no layer, for an unknown cause. So the zero of these shifts is unsure by about that much, and those from the blank were mostly more negative than the measured ones.", "threshold_shift_of_all_cells_V": {"mean": -0.873, "standard_error": 0.079, "cells": 127, "mean_from_the_stack_with_no_layer": -0.61}, "r2SCAN": {"vacuum_step_hafnia_less_silica_eV": -0.83, "slab_gap_eV": 3.148, "highest_filled_state_shares": {"O": 0.95, "Si": 0.0, "Hf": 0.04, "Te": 0.01, "Sr": 0.0}, "lowest_empty_state_shares": {"O": 0.43, "Si": 0.04, "Hf": 0.0, "Te": 0.53, "Sr": 0.0}, "threshold_shift_V": -0.859, "largest_force_left_eV_per_angstrom": 0.096, "dopants": {"Sr": {"effective_coordination_number": 5.8, "oxygen_bond_angstrom": 2.563, "share_of_its_oxygens_on_Si": 0.31, "share_of_its_oxygens_on_Hf": 0.54}, "Te": {"effective_coordination_number": 3.25, "oxygen_bond_angstrom": 1.924, "share_of_its_oxygens_on_Si": 0.35, "share_of_its_oxygens_on_Hf": 0.35}}, "Si_O_Si_bridges": 44, "oxygens_on_one_Si": 8, "O_O_bonds": 0}, "structure_from_the_learned_potentials": {"cell_angstrom": [10.5, 10.5, 30.0], "elements": "O O O O O O O O O Si O O Si Si O Si Si Si O O O O O O O Si O O O O O Si O O O O O O O O O O Si Si Si O Si O O O Si O O O Si Si O O Si Si Si O Si O Si Si O O Si O Si Si O Hf O O O O O O O Hf Hf O O O Hf Hf O Hf O O O Hf Hf O Hf O O O Hf O O O O O O Hf O O O O Hf O O Hf O Hf Hf O O O O Hf O Hf O O O O O Hf O Hf Hf O Hf Hf O Hf O Hf O O Te O Sr Te O O O O O O O Te O Te O O O Te Te O O Sr", "tags": "1001000100101011101011011101100011011110001100100000001011101111101100002221211212211121211222111111121212112122211111221221121112222212212221221111111111111111111111", "positions_angstrom": [[1.972, 2.068, 10.427], [7.977, 2.748, 6.968], [0.426, 9.484, 7.55], [1.164, 8.175, 10.904], [2.584, 2.646, 5.84], [4.185, 0.449, 6.301], [9.515, 9.741, 5.363], [1.611, 5.686, 9.964], [2.039, 4.202, 7.867], [7.746, 1.691, 8.163], [2.423, 9.839, 15.143], [6.371, 1.012, 7.706], [3.114, 1.726, 9.31], [0.568, 9.525, 5.924], [8.089, 5.897, 12.749], [5.066, 4.372, 9.392], [1.519, 6.629, 11.256], [9.56, 9.828, 8.338], [6.416, 10.449, 10.518], [1.297, 8.131, 5.426], [8.632, 6.165, 10.224], [3.944, 0.45, 9.848], [8.597, 4.931, 5.726], [9.288, 8.159, 12.003], [7.493, 2.2, 9.677], [2.694, 2.262, 13.567], [0.085, 3.268, 6.338], [6.738, 6.694, 14.858], [5.13, 4.464, 10.994], [8.351, 9.051, 7.582], [9.152, 0.88, 8.168], [5.559, 10.349, 6.959], [3.748, 3.256, 12.825], [0.2, 6.022, 12.028], [2.138, 6.81, 7.602], [3.942, 8.744, 13.176], [9.633, 9.507, 9.875], [6.103, 2.205, 11.963], [0.492, 10.447, 11.918], [9.245, 4.48, 8.31], [2.243, 1.184, 7.993], [7.773, 6.522, 7.677], [9.142, 6.531, 11.738], [4.297, 7.691, 11.994], [9.147, 3.828, 6.802], [1.614, 5.299, 5.543], [5.262, 3.555, 12.319], [8.038, 7.598, 5.341], [1.598, 0.23, 5.591], [6.657, 4.666, 8.937], [1.607, 3.85, 6.348], [4.051, 5.562, 8.86], [10.165, 6.702, 6.706], [6.602, 9.758, 5.82], [7.174, 1.344, 11.053], [1.216, 6.734, 6.267], [3.17, 0.772, 13.072], [4.576, 8.495, 10.617], [5.082, 9.806, 9.783], [2.69, 1.112, 6.423], [6.593, 6.03, 13.426], [1.109, 2.42, 12.99], [10.369, 9.093, 11.222], [8.15, 3.465, 15.694], [3.559, 10.04, 14.017], [8.066, 5.465, 8.858], [4.256, 2.938, 9.059], [8.581, 1.131, 11.806], [8.619, 6.443, 6.305], [5.19, 9.317, 8.191], [2.451, 5.576, 8.615], [8.099, 9.102, 5.97], [5.567, 3.889, 22.842], [4.098, 7.389, 24.229], [2.802, 2.142, 24.604], [1.727, 7.364, 19.046], [5.244, 9.139, 24.655], [6.961, 5.699, 20.991], [1.794, 0.54, 18.958], [8.097, 3.89, 22.652], [1.714, 5.639, 20.989], [6.684, 5.639, 23.133], [1.433, 2.142, 23.13], [1.686, 2.103, 21.044], [5.688, 5.389, 17.243], [9.51, 9.123, 20.714], [1.434, 9.141, 23.127], [0.453, 5.64, 19.265], [10.495, 2.139, 24.656], [3.112, 0.373, 20.505], [6.939, 2.108, 20.976], [2.803, 9.144, 24.602], [2.801, 5.645, 24.603], [4.097, 0.389, 24.232], [8.27, 3.876, 20.538], [4.21, 2.216, 20.586], [2.982, 3.851, 20.549], [9.746, 7.375, 18.909], [1.618, 3.822, 19.112], [0.307, 5.367, 17.202], [5.737, 9.151, 19.244], [2.848, 7.391, 22.645], [1.712, 9.182, 20.888], [5.242, 5.638, 24.655], [9.586, 3.74, 18.953], [8.052, 5.642, 24.609], [7.037, 0.404, 19.05], [5.754, 2.049, 19.216], [0.317, 3.891, 22.843], [9.788, 0.452, 19.008], [0.318, 7.391, 22.842], [10.496, 9.141, 24.655], [9.348, 7.39, 24.235], [0.532, 9.245, 17.057], [9.461, 2.139, 20.93], [5.784, 5.818, 19.25], [6.963, 9.11, 20.938], [0.426, 9.108, 19.177], [4.096, 3.888, 24.233], [8.098, 0.39, 22.65], [2.699, 2.47, 15.145], [8.054, 2.142, 24.61], [8.099, 7.389, 22.651], [0.348, 2.153, 19.487], [4.191, 5.463, 20.439], [6.685, 2.141, 23.135], [4.248, 9.173, 20.75], [5.98, 4.499, 13.437], [4.554, 7.475, 18.993], [2.847, 0.391, 22.646], [5.569, 0.391, 22.843], [9.35, 0.389, 24.233], [0.319, 0.39, 22.839], [1.433, 5.642, 23.129], [3.107, 7.408, 20.475], [5.244, 2.14, 24.659], [6.685, 9.14, 23.132], [8.38, 0.367, 20.552], [5.571, 7.39, 22.842], [9.347, 3.89, 24.236], [8.053, 9.143, 24.608], [8.408, 7.384, 20.515], [2.845, 3.891, 22.648], [10.495, 5.641, 24.657], [0.668, 8.673, 15.295], [4.887, 10.483, 14.922], [3.145, 0.879, 16.927], [7.988, 1.928, 16.67], [2.966, 5.235, 16.658], [5.633, 6.912, 12.426], [6.041, 9.156, 17.052], [2.099, 7.36, 15.519], [2.993, 6.685, 11.939], [6.757, 3.906, 19.152], [6.148, 2.069, 17.079], [6.48, 9.421, 15.297], [10.139, 6.941, 15.291], [4.505, 4.118, 16.483], [7.094, 7.357, 18.952], [9.476, 5.602, 20.703], [4.153, 3.215, 18.147], [0.223, 1.793, 11.411], [1.259, 5.597, 15.616], [4.507, 0.328, 18.889], [7.698, 0.44, 15.37], [8.211, 5.83, 16.556]]}, "structure_after_r2SCAN": {"cell_angstrom": [10.5, 10.5, 30.0], "elements": "O O O O O O O O O Si O O Si Si O Si Si Si O O O O O O O Si O O O O O Si O O O O O O O O O O Si Si Si O Si O O O Si O O O Si Si O O Si Si Si O Si O Si Si O O Si O Si Si O Hf O O O O O O O Hf Hf O O O Hf Hf O Hf O O O Hf Hf O Hf O O O Hf O O O O O O Hf O O O O Hf O O Hf O Hf Hf O O O O Hf O Hf O O O O O Hf O Hf Hf O Hf Hf O Hf O Hf O O Te O Sr Te O O O O O O O Te O Te O O O Te Te O O Sr", "tags": "1001000100101011101011011101100011011110001100100000001011101111101100002221211212211121211222111111121212112122211111221221121112222212212221221111111111111111111111", "positions_angstrom": [[1.99, 2.046, 10.428], [7.977, 2.748, 6.968], [0.426, 9.484, 7.55], [1.173, 8.143, 10.911], [2.584, 2.646, 5.84], [4.185, 0.449, 6.301], [9.515, 9.741, 5.363], [1.585, 5.671, 9.945], [2.039, 4.202, 7.867], [7.746, 1.691, 8.163], [2.153, 9.578, 15.0], [6.371, 1.012, 7.706], [3.125, 1.713, 9.305], [0.568, 9.525, 5.924], [8.093, 5.834, 12.72], [5.058, 4.351, 9.38], [1.52, 6.595, 11.25], [9.56, 9.828, 8.338], [6.439, 10.41, 10.49], [1.297, 8.131, 5.426], [8.648, 6.159, 10.215], [3.966, 0.446, 9.845], [8.597, 4.931, 5.726], [9.298, 8.126, 12.002], [7.482, 2.196, 9.674], [2.684, 2.096, 13.565], [0.085, 3.268, 6.338], [6.72, 6.562, 14.841], [5.076, 4.365, 10.986], [8.351, 9.051, 7.582], [9.152, 0.88, 8.168], [5.559, 10.349, 6.959], [3.764, 3.108, 12.884], [0.207, 5.989, 12.032], [2.138, 6.81, 7.602], [3.952, 8.611, 13.196], [9.64, 9.459, 9.861], [6.112, 2.128, 11.958], [0.508, 10.42, 11.876], [9.245, 4.48, 8.31], [2.243, 1.184, 7.993], [7.773, 6.522, 7.677], [9.152, 6.499, 11.738], [4.311, 7.617, 11.973], [9.147, 3.828, 6.802], [1.614, 5.299, 5.543], [5.247, 3.457, 12.311], [8.038, 7.598, 5.341], [1.598, 0.23, 5.591], [6.657, 4.666, 8.937], [1.607, 3.85, 6.348], [4.051, 5.562, 8.86], [10.165, 6.702, 6.706], [6.602, 9.758, 5.82], [7.19, 1.301, 11.032], [1.216, 6.734, 6.267], [3.144, 0.609, 13.072], [4.584, 8.476, 10.624], [5.087, 9.784, 9.786], [2.69, 1.112, 6.423], [6.592, 5.94, 13.389], [1.114, 2.331, 12.991], [10.374, 9.062, 11.214], [7.991, 3.121, 15.635], [3.409, 9.85, 14.038], [8.066, 5.465, 8.858], [4.249, 2.924, 9.009], [8.608, 1.079, 11.754], [8.619, 6.443, 6.305], [5.19, 9.317, 8.191], [2.451, 5.576, 8.615], [8.099, 9.102, 5.97], [5.372, 3.378, 22.786], [3.902, 6.878, 24.174], [2.607, 1.631, 24.548], [1.531, 6.854, 18.989], [5.049, 8.628, 24.599], [6.76, 5.207, 20.933], [1.578, 0.041, 18.926], [7.902, 3.38, 22.596], [1.509, 5.132, 20.923], [6.489, 5.128, 23.077], [1.238, 1.631, 23.074], [1.49, 1.597, 20.995], [5.547, 4.925, 17.176], [9.317, 8.602, 20.659], [1.239, 8.63, 23.071], [0.263, 5.127, 19.207], [10.3, 1.628, 24.6], [2.922, -0.125, 20.443], [6.735, 1.598, 20.909], [2.608, 8.633, 24.546], [2.606, 5.134, 24.547], [3.902, -0.122, 24.176], [8.065, 3.372, 20.483], [4.003, 1.731, 20.463], [2.773, 3.348, 20.51], [9.542, 6.86, 18.828], [1.426, 3.294, 19.054], [0.222, 4.878, 17.132], [5.544, 8.657, 19.167], [2.652, 6.88, 22.589], [1.523, 8.672, 20.824], [5.047, 5.127, 24.599], [9.377, 3.226, 18.887], [7.857, 5.131, 24.553], [6.832, -0.103, 19.013], [5.574, 1.548, 19.123], [0.122, 3.381, 22.787], [9.576, -0.06, 18.97], [0.123, 6.88, 22.786], [10.301, 8.63, 24.599], [9.153, 6.88, 24.179], [0.37, 8.81, 17.007], [9.257, 1.637, 20.887], [5.585, 5.32, 19.19], [6.766, 8.592, 20.874], [0.222, 8.598, 19.133], [3.901, 3.377, 24.177], [7.902, -0.12, 22.594], [2.639, 2.243, 15.152], [7.859, 1.632, 24.554], [7.904, 6.879, 22.595], [0.134, 1.64, 19.456], [3.983, 4.95, 20.356], [6.49, 1.63, 23.079], [4.058, 8.683, 20.678], [5.98, 4.417, 13.396], [4.357, 6.979, 18.937], [2.652, -0.12, 22.59], [5.374, -0.12, 22.787], [9.155, -0.122, 24.178], [0.124, -0.12, 22.783], [1.238, 5.131, 23.073], [2.913, 6.907, 20.411], [5.049, 1.629, 24.604], [6.49, 8.629, 23.076], [8.172, -0.148, 20.503], [5.376, 6.879, 22.786], [9.152, 3.379, 24.18], [7.858, 8.632, 24.552], [8.206, 6.872, 20.458], [2.65, 3.38, 22.592], [10.3, 5.13, 24.601], [0.484, 8.26, 15.245], [4.632, 10.229, 15.102], [2.856, 0.513, 16.926], [7.917, 1.568, 16.577], [2.888, 4.862, 16.544], [5.653, 6.837, 12.382], [5.988, 8.713, 16.987], [1.954, 7.01, 15.46], [3.006, 6.617, 11.896], [6.541, 3.416, 19.123], [6.112, 1.639, 17.054], [6.256, 9.13, 15.24], [10.025, 6.522, 15.296], [4.379, 3.684, 16.353], [6.901, 6.849, 18.884], [9.28, 5.09, 20.634], [3.981, 2.722, 17.955], [0.243, 1.758, 11.398], [1.162, 5.21, 15.566], [4.3, -0.172, 18.788], [7.539, 0.088, 15.294], [8.06, 5.529, 16.573]]}, "run_times": ["melt and quench of 2 cells with the learned potential PET-MAD, 64 runs (166 atoms): 2,461 to 4,590 s each on 4 vCPUs (AMD EPYC, Intel Xeon).", "r²SCAN relaxation, 128 runs (166 atoms): 135 to 1,340 s each on 16 vCPUs (AMD EPYC, Intel Xeon).", "HSE06 single point, 3 runs (166 atoms): 553 to 999 s each on 16 vCPUs (AMD EPYC, Intel Xeon)."]}